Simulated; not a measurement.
{"formula": "Ba2NiRhIn6", "space_group": "R-3m", "property": "Bader charges", "method": {"name": "r²SCAN, with Bader's analysis of the density", "program": "our DFT code", "known_error": "In our tests on over 100 crystals, our DFT code's and VASP's mean charges of an element differed by 0.01 e in the median, and by about 0.3 e at most, in perchlorates, where our DFT code's match a calculation with all the electrons."}, "notes": ["A Bader charge is not an oxidation state: in a salt it's usually smaller, and in an alloy it also counts how the atoms share the space.", "Our own script averages the atoms' charges, and gives any maximum of the density on a bond between two like atoms of a non-metal or metalloid to those atoms.", "Electrons between the atoms, as in an electride, count as an atom's unless the density has a maximum there."], "values": {"mean_charges_e": {"Ba": 1.15, "Ni": -0.59, "Rh": -0.99, "In": -0.12}, "mean_basin_volumes_Å3": {"Ba": 29.6, "Ni": 17.4, "Rh": 23.1, "In": 28.0}}, "structure": {"cell": {"a": 7.2, "c": 17.887}, "sites": [["Ba", "6c", 0, 0, 0.2778], ["Ni", "3a", 0, 0, 0], ["Rh", "3b", 0, 0, 0.5], ["In", "18h", 0.1455, 0.8545, 0.1001]], "relaxed_in": "r²SCAN", "starting_structure": "a calculated one from the Alexandria database"}, "ground_state": {"method": "r²SCAN", "program": "our DFT code", "energy_above_hull_meV_per_atom": 70, "magnetic_order": "none"}, "run_times": {"this_property": ["Our DFT code, r²SCAN single point with Bader charges (10 atoms, 7×7×7 k-mesh): 41 s on 4 vCPUs (AMD EPYC)."]}}